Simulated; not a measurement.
{"material": "amorphous Y₀.₈Zr₀.₂O₁.₆ on GaSb", "family": "amorphous insulators on silicon, germanium and other cubic channels", "design": {"channel": "GaSb", "host": "Y", "guest": "Zr", "share": 0.2, "nitrogen": 0}, "what": "one periodic stack of amorphous Y₀.₈Zr₀.₂O₁.₆ and GaSb(001), with two interfaces", "formula": "Ga48Y44Zr11O100Sb40", "method": "A stack is periodic, with two abrupt interfaces on GaSb(001), and has no native oxide, interlayer, hydrogen or fixed charge. Both of the channel's faces end in Ga. The insulator has just enough extra anions to take the electrons of the faces' cut bonds. The insulator was melted and quenched between the faces by the learned potential PET-MAD, with every mass set to 25 u, under restraints that keep the channel whole, its back bonds free of anions, the anions apart and the film unpolarised. Then r²SCAN relaxed it for up to about eight steps at one k-point, with the channel's inner planes held, and lined up the two sides by the potentials at their atoms. The insulator's edges are medians over 6 cells of the glass alone, which PET-MAD quenched and r²SCAN relaxed. They are from PBE0 with 1/ε∞ of exact exchange, in one snapshot of PET-MAD's zero-point and 300 K vibrations. The channel's edges are HSE06's at r²SCAN's lattice, with the valence edge raised as spin–orbit coupling raises r²SCAN's. The code is our DFT code, but for the channel's lattice and spin–orbit shift and the glass's ε∞, which are VASP's.", "check_against_measurements": {"summary": "This method failed its check, against internal photoemission from one group on 12 channels and photoemission from seven groups on silicon. Between channels, a change in the insulator's conduction edge over the channel's valence edge was 0.68 eV off (root mean square), where 0.5 was allowed and predicting no change gives 0.70. A change of insulator was 0.69 eV off for electrons, against 0.64, and 0.87 for holes, against 0.92. Without silica, both were about twice as far off as predicting no change. Against internal photoemission, the conduction edges of insulators other than silica lay 0.5 eV too low on silicon, on average, and 0.5 eV too high on germanium. Barriers for holes were 0.7 eV too high on average, and Al₂O₃'s and HfO₂'s on silicon 0.9 to 2.3 eV too high. Nine of the alloy channels weren't compared, SiGe among them. The channel's gap, which the barrier for electrons subtracts, is unchecked, as are the density, the permittivity and the bonds.", "properties": {}}, "caveats": ["The potential feels no long-range field, and it sets where the ions near the interface end up, and so the interface's dipole. Melting eight pairs again in r²SCAN moved their mean barriers by up to 0.7 eV, and the standard errors leave that out.", "A stack has a gap if r²SCAN gives it over 0.3 eV at its one k-point. The others are averaged in, and the mean is unsound if they are the majority.", "By our own rule, a cell is partly crystallised if its cations' strongest Bragg peak is over half a perfect crystal's. Glassy ones have 0.15 to 0.4 of it, and some lie between.", "The hybrid's gaps of these glasses can miss those of real films by about 2 eV either way. Silica's is 9.9 eV against a measured 8.9 (Afanas'ev and Stesmans, 2000)."], "this_stack": {"electron_barrier_ev": 1.88, "hole_barrier_ev": 3.21, "r2scan_gap_at_one_k_point_ev": 0.926}, "mean_of_all_stacks": {"electron_barrier_ev": 1.98, "hole_barrier_ev": 3.11, "percent_with_a_gap": 100.0}, "partly_crystallised": false, "strongest_bragg_peak_of_the_cations": 0.499, "mean_atom_of_the_channel_faces": {"bonds_to_insulator_anions": 2.0, "bonds_to_insulator_cations": 0.0, "bonds_along_the_face": 0.0, "share_with_under_four_bonds": 0.062}, "largest_force_left_ev_angstrom": 0.124, "quench_ps": 14.1, "structure_from_learned_potential": {"lattice_angstrom": [[12.272, 0.0, 0.0], [0.0, 12.272, 0.0], [0.0, 0.0, 32.494]], "sites_fractional": [["Ga", 0.9664, 0.9881, 0.469], ["Ga", 0.3013, 0.264, 0.4827], ["Ga", 0.0005, 0.5001, 0.4685], ["Ga", 0.2037, 0.6995, 0.48], ["Ga", 0.5637, 0.0001, 0.4937], ["Ga", 0.7334, 0.2054, 0.4754], ["Ga", 0.4801, 0.4758, 0.4726], ["Ga", 0.7858, 0.7892, 0.4699], ["Sb", 0.1335, 0.3629, 0.4303], ["Sb", 0.3908, 0.1133, 0.4324], ["Sb", 0.1238, 0.8701, 0.4315], ["Sb", 0.3649, 0.6221, 0.4293], ["Sb", 0.6215, 0.3605, 0.4279], ["Sb", 0.8714, 0.1273, 0.4205], ["Sb", 0.6284, 0.8852, 0.4267], ["Sb", 0.8735, 0.6277, 0.4246], ["Ga", 0.0074, 0.2549, 0.378], ["Ga", 0.2532, 0.0043, 0.3822], ["Ga", 0.0028, 0.752, 0.3786], ["Ga", 0.2455, 0.4956, 0.3797], ["Ga", 0.4933, 0.2436, 0.3791], ["Ga", 0.7476, 0.0003, 0.3756], ["Ga", 0.4967, 0.7492, 0.3808], ["Ga", 0.7439, 0.4946, 0.3799], ["Sb", 0.125, 0.125, 0.3305], ["Sb", 0.375, 0.375, 0.3305], ["Sb", 0.125, 0.625, 0.3305], ["Sb", 0.375, 0.875, 0.3305], ["Sb", 0.625, 0.125, 0.3305], ["Sb", 0.875, 0.375, 0.3305], ["Sb", 0.625, 0.625, 0.3305], ["Sb", 0.875, 0.875, 0.3305], ["Ga", 0.0, 0.0, 0.2833], ["Ga", 0.25, 0.25, 0.2833], ["Ga", 0.0, 0.5, 0.2833], ["Ga", 0.25, 0.75, 0.2833], ["Ga", 0.5, 0.0, 0.2833], ["Ga", 0.75, 0.25, 0.2833], ["Ga", 0.5, 0.5, 0.2833], ["Ga", 0.75, 0.75, 0.2833], ["Sb", 0.125, 0.375, 0.236], ["Sb", 0.375, 0.125, 0.236], ["Sb", 0.125, 0.875, 0.236], ["Sb", 0.375, 0.625, 0.236], ["Sb", 0.625, 0.375, 0.236], ["Sb", 0.875, 0.125, 0.236], ["Sb", 0.625, 0.875, 0.236], ["Sb", 0.875, 0.625, 0.236], ["Ga", 0.0, 0.25, 0.1888], ["Ga", 0.25, 0.0, 0.1888], ["Ga", 0.0, 0.75, 0.1888], ["Ga", 0.25, 0.5, 0.1888], ["Ga", 0.5, 0.25, 0.1888], ["Ga", 0.75, 0.0, 0.1888], ["Ga", 0.5, 0.75, 0.1888], ["Ga", 0.75, 0.5, 0.1888], ["Sb", 0.125, 0.125, 0.1416], ["Sb", 0.375, 0.375, 0.1416], ["Sb", 0.125, 0.625, 0.1416], ["Sb", 0.375, 0.875, 0.1416], ["Sb", 0.625, 0.125, 0.1416], ["Sb", 0.875, 0.375, 0.1416], ["Sb", 0.625, 0.625, 0.1416], ["Sb", 0.875, 0.875, 0.1416], ["Ga", 0.0054, 0.9977, 0.0947], ["Ga", 0.247, 0.2549, 0.0918], ["Ga", 0.0062, 0.4967, 0.091], ["Ga", 0.2459, 0.7523, 0.0941], ["Ga", 0.5045, 0.002, 0.0933], ["Ga", 0.7442, 0.2527, 0.0929], ["Ga", 0.5033, 0.501, 0.0931], ["Ga", 0.7488, 0.7476, 0.0936], ["Sb", 0.1334, 0.379, 0.0382], ["Sb", 0.386, 0.1357, 0.0469], ["Sb", 0.1307, 0.8823, 0.0446], ["Sb", 0.3825, 0.639, 0.0479], ["Sb", 0.6249, 0.3793, 0.0422], ["Sb", 0.878, 0.1237, 0.0484], ["Sb", 0.6237, 0.8732, 0.0435], ["Sb", 0.8758, 0.6267, 0.046], ["Ga", 0.9704, 0.2646, 0.9985], ["Ga", 0.272, 0.0061, 0.0007], ["Ga", 0.987, 0.7679, 0.001], ["Ga", 0.302, 0.4963, 0.9963], ["Ga", 0.4825, 0.2738, 0.9929], ["Ga", 0.8021, 0.9521, 0.0089], ["Ga", 0.4634, 0.7934, 0.995], ["Ga", 0.7732, 0.4859, 0.9968], ["Y", 0.0001, 0.6489, 0.6352], ["O", 0.7225, 0.0352, 0.857], ["O", 0.5224, 0.2419, 0.9389], ["O", 0.8556, 0.8326, 0.5837], ["O", 0.1197, 0.6228, 0.6877], ["O", 0.1484, 0.9222, 0.8099], ["Y", 0.8741, 0.118, 0.8845], ["O", 0.9619, 0.1538, 0.6694], ["O", 0.9927, 0.6519, 0.5661], ["Y", 0.0726, 0.5151, 0.7413], ["O", 0.2459, 0.1903, 0.5312], ["O", 0.2561, 0.5984, 0.8686], ["O", 0.8001, 0.1752, 0.5838], ["O", 0.5219, 0.7197, 0.9513], ["O", 0.4509, 0.0513, 0.8689], ["O", 0.1077, 0.376, 0.698], ["Y", 0.742, 0.0967, 0.7879], ["Y", 0.0362, 0.301, 0.6403], ["O", 0.9118, 0.3256, 0.7642], ["O", 0.28, 0.5014, 0.7225], ["Y", 0.3128, 0.2712, 0.5887], ["Y", 0.9221, 0.8359, 0.7495], ["O", 0.927, 0.6169, 0.7638], ["Zr", 0.7676, 0.5994, 0.7445], ["O", 0.2313, 0.0883, 0.9555], ["O", 0.3055, 0.8309, 0.8807], ["O", 0.7349, 0.6522, 0.8063], ["O", 0.5797, 0.8282, 0.6637], ["Zr", 0.0878, 0.119, 0.5567], ["Y", 0.511, 0.3753, 0.7848], ["Y", 0.5998, 0.1682, 0.884], ["O", 0.1746, 0.979, 0.5481], ["O", 0.9404, 0.4473, 0.518], ["Y", 0.4302, 0.4884, 0.5663], ["Y", 0.4377, 0.3862, 0.9064], ["O", 0.3044, 0.6985, 0.6506], ["Y", 0.1439, 0.2451, 0.9174], ["Y", 0.6525, 0.6507, 0.9124], ["O", 0.7824, 0.9308, 0.768], ["O", 0.8032, 0.1612, 0.7271], ["O", 0.6513, 0.4819, 0.7646], ["O", 0.0642, 0.4171, 0.9214], ["O", 0.2132, 0.0978, 0.8711], ["O", 0.5042, 0.8791, 0.5241], ["O", 0.0385, 0.7119, 0.9529], ["O", 0.874, 0.3443, 0.6252], ["Y", 0.3227, 0.9863, 0.9103], ["O", 0.4624, 0.3119, 0.7185], ["O", 0.3844, 0.3823, 0.9746], ["O", 0.6409, 0.048, 0.6037], ["Zr", 0.9808, 0.3234, 0.8192], ["O", 0.0743, 0.4887, 0.6214], ["O", 0.5662, 0.7557, 0.8637], ["O", 0.8147, 0.9569, 0.6636], ["Zr", 0.0817, 0.0555, 0.8355], ["Zr", 0.8566, 0.3328, 0.5614], ["O", 0.4129, 0.5039, 0.6358], ["O", 0.5968, 0.5119, 0.6671], ["Zr", 0.5589, 0.7254, 0.5396], ["O", 0.1951, 0.1539, 0.7088], ["Y", 0.7583, 0.1306, 0.6592], ["Zr", 0.2605, 0.0921, 0.6575], ["O", 0.3915, 0.3781, 0.5056], ["O", 0.9748, 0.2128, 0.945], ["O", 0.9889, 0.9788, 0.8827], ["Y", 0.9909, 0.9777, 0.6593], ["Y", 0.812, 0.6413, 0.5612], ["O", 0.2435, 0.8013, 0.7347], ["O", 0.4969, 0.3249, 0.5958], ["Y", 0.5467, 0.6522, 0.8077], ["O", 0.0479, 0.6902, 0.8697], ["Y", 0.8798, 0.3802, 0.918], ["Y", 0.7531, 0.8004, 0.6402], ["O", 0.1825, 0.6134, 0.7859], ["O", 0.7572, 0.5183, 0.9412], ["O", 0.9931, 0.007, 0.5907], ["Zr", 0.1732, 0.7828, 0.6805], ["Y", 0.734, 0.8391, 0.8302], ["Y", 0.7452, 0.3321, 0.7338], ["O", 0.8229, 0.483, 0.7064], ["O", 0.1301, 0.7808, 0.6132], ["O", 0.5251, 0.5696, 0.516], ["O", 0.5896, 0.8112, 0.7852], ["O", 0.767, 0.4712, 0.5743], ["Y", 0.0899, 0.4905, 0.554], ["Y", 0.3515, 0.0127, 0.5481], ["Y", 0.4971, 0.1266, 0.7365], ["Y", 0.4601, 0.9164, 0.8153], ["O", 0.641, 0.7084, 0.5912], ["O", 0.1797, 0.9532, 0.6693], ["Y", 0.8248, 0.008, 0.5581], ["Zr", 0.3317, 0.6479, 0.7517], ["O", 0.827, 0.6352, 0.6322], ["Y", 0.6141, 0.1899, 0.5636], ["Y", 0.7575, 0.4679, 0.6426], ["O", 0.0248, 0.2876, 0.5669], ["Y", 0.3935, 0.6808, 0.9023], ["O", 0.5131, 0.5437, 0.8885], ["O", 0.4234, 0.67, 0.5771], ["O", 0.3158, 0.3132, 0.6562], ["O", 0.288, 0.5798, 0.9493], ["O", 0.1628, 0.1737, 0.6137], ["Y", 0.2076, 0.9965, 0.7498], ["Zr", 0.2915, 0.762, 0.5901], ["Y", 0.3409, 0.1836, 0.8341], ["O", 0.019, 0.9851, 0.7331], ["Y", 0.9029, 0.6305, 0.8326], ["O", 0.3734, 0.8936, 0.5994], ["Y", 0.1981, 0.752, 0.8316], ["O", 0.9689, 0.081, 0.5153], ["Zr", 0.5027, 0.3731, 0.6608], ["O", 0.1182, 0.5794, 0.4931], ["O", 0.1091, 0.4007, 0.7955], ["Y", 0.496, 0.6605, 0.6576], ["O", 0.8885, 0.8793, 0.4987], ["O", 0.4896, 0.1076, 0.5253], ["O", 0.3775, 0.107, 0.6074], ["O", 0.7295, 0.2902, 0.5216], ["O", 0.3595, 0.0519, 0.7834], ["O", 0.7102, 0.7232, 0.5127], ["O", 0.3368, 0.314, 0.7889], ["O", 0.3737, 0.7507, 0.8026], ["O", 0.7638, 0.7457, 0.7151], ["Y", 0.0402, 0.8364, 0.5574], ["Y", 0.9857, 0.1632, 0.737], ["Y", 0.2589, 0.4644, 0.8234], ["O", 0.0292, 0.223, 0.8674], ["O", 0.0032, 0.8005, 0.6821], ["O", 0.4114, 0.5322, 0.7948], ["O", 0.1258, 0.1448, 0.7868], ["O", 0.6267, 0.2389, 0.7738], ["O", 0.7623, 0.2504, 0.8953], ["Y", 0.2373, 0.4998, 0.6543], ["O", 0.2596, 0.4459, 0.5771], ["O", 0.8723, 0.3749, 0.9872], ["O", 0.5004, 0.2876, 0.8511], ["Y", 0.5079, 0.984, 0.6404], ["O", 0.6088, 0.052, 0.6923], ["O", 0.473, 0.6684, 0.7239], ["Y", 0.6433, 0.8891, 0.7283], ["O", 0.3705, 0.9035, 0.9737], ["O", 0.6623, 0.3018, 0.6677], ["Y", 0.1277, 0.5799, 0.9183], ["O", 0.8863, 0.8702, 0.9746], ["O", 0.3884, 0.0416, 0.6907], ["O", 0.8019, 0.7345, 0.8861], ["O", 0.5774, 0.0154, 0.7775], ["Y", 0.953, 0.8135, 0.9052], ["O", 0.2167, 0.7531, 0.5339], ["O", 0.6973, 0.0729, 0.5081], ["O", 0.9128, 0.1348, 0.8146], ["O", 0.2819, 0.3322, 0.8784], ["O", 0.9085, 0.8053, 0.8159], ["Y", 0.2672, 0.3157, 0.7253], ["O", 0.907, 0.4431, 0.8503]]}, "structure_after_r2scan": {"lattice_angstrom": [[12.272, 0.0, 0.0], [0.0, 12.272, 0.0], [0.0, 0.0, 32.494]], "sites_fractional": [["Ga", 0.9687, 0.9841, 0.4692], ["Ga", 0.3044, 0.2612, 0.4827], ["Ga", 0.0029, 0.4977, 0.4682], ["Ga", 0.2059, 0.6966, 0.48], ["Ga", 0.5668, 0.9972, 0.4938], ["Ga", 0.7359, 0.2016, 0.4751], ["Ga", 0.4805, 0.4739, 0.4719], ["Ga", 0.7879, 0.7859, 0.4701], ["Sb", 0.1349, 0.3602, 0.4302], ["Sb", 0.3911, 0.1122, 0.4316], ["Sb", 0.1253, 0.8668, 0.4318], ["Sb", 0.3657, 0.6193, 0.4287], ["Sb", 0.6226, 0.3574, 0.4283], ["Sb", 0.8739, 0.1235, 0.4206], ["Sb", 0.6324, 0.8834, 0.4269], ["Sb", 0.8755, 0.6258, 0.4248], ["Ga", 0.007, 0.2535, 0.378], ["Ga", 0.2527, 0.0036, 0.3822], ["Ga", 0.0028, 0.7514, 0.3787], ["Ga", 0.2447, 0.4945, 0.3793], ["Ga", 0.4937, 0.244, 0.3789], ["Ga", 0.7476, 0.0003, 0.3754], ["Ga", 0.4981, 0.7492, 0.3813], ["Ga", 0.7442, 0.4941, 0.3802], ["Sb", 0.125, 0.125, 0.3305], ["Sb", 0.375, 0.375, 0.3305], ["Sb", 0.125, 0.625, 0.3305], ["Sb", 0.375, 0.875, 0.3305], ["Sb", 0.625, 0.125, 0.3305], ["Sb", 0.875, 0.375, 0.3305], ["Sb", 0.625, 0.625, 0.3305], ["Sb", 0.875, 0.875, 0.3305], ["Ga", 0.0, 0.0, 0.2833], ["Ga", 0.25, 0.25, 0.2833], ["Ga", 0.0, 0.5, 0.2833], ["Ga", 0.25, 0.75, 0.2833], ["Ga", 0.5, 0.0, 0.2833], ["Ga", 0.75, 0.25, 0.2833], ["Ga", 0.5, 0.5, 0.2833], ["Ga", 0.75, 0.75, 0.2833], ["Sb", 0.125, 0.375, 0.236], ["Sb", 0.375, 0.125, 0.236], ["Sb", 0.125, 0.875, 0.236], ["Sb", 0.375, 0.625, 0.236], ["Sb", 0.625, 0.375, 0.236], ["Sb", 0.875, 0.125, 0.236], ["Sb", 0.625, 0.875, 0.236], ["Sb", 0.875, 0.625, 0.236], ["Ga", 0.0, 0.25, 0.1888], ["Ga", 0.25, 0.0, 0.1888], ["Ga", 0.0, 0.75, 0.1888], ["Ga", 0.25, 0.5, 0.1888], ["Ga", 0.5, 0.25, 0.1888], ["Ga", 0.75, 0.0, 0.1888], ["Ga", 0.5, 0.75, 0.1888], ["Ga", 0.75, 0.5, 0.1888], ["Sb", 0.125, 0.125, 0.1416], ["Sb", 0.375, 0.375, 0.1416], ["Sb", 0.125, 0.625, 0.1416], ["Sb", 0.375, 0.875, 0.1416], ["Sb", 0.625, 0.125, 0.1416], ["Sb", 0.875, 0.375, 0.1416], ["Sb", 0.625, 0.625, 0.1416], ["Sb", 0.875, 0.875, 0.1416], ["Ga", 0.0046, 0.9984, 0.0947], ["Ga", 0.247, 0.2552, 0.0916], ["Ga", 0.0053, 0.4974, 0.0911], ["Ga", 0.246, 0.7523, 0.094], ["Ga", 0.503, 0.0043, 0.0935], ["Ga", 0.7433, 0.2531, 0.0928], ["Ga", 0.5025, 0.5029, 0.093], ["Ga", 0.7478, 0.7481, 0.0936], ["Sb", 0.1333, 0.3802, 0.0379], ["Sb", 0.386, 0.1375, 0.0462], ["Sb", 0.1304, 0.8832, 0.0445], ["Sb", 0.3828, 0.6411, 0.0475], ["Sb", 0.6237, 0.3805, 0.0419], ["Sb", 0.878, 0.1254, 0.048], ["Sb", 0.6221, 0.8748, 0.0437], ["Sb", 0.8749, 0.6276, 0.0458], ["Ga", 0.9699, 0.2671, 0.9981], ["Ga", 0.2706, 0.0074, 0.0007], ["Ga", 0.9864, 0.7695, 0.0013], ["Ga", 0.3015, 0.4979, 0.996], ["Ga", 0.4815, 0.2765, 0.9921], ["Ga", 0.8009, 0.9536, 0.0092], ["Ga", 0.4626, 0.7958, 0.9946], ["Ga", 0.7727, 0.4866, 0.9966], ["Y", 0.0006, 0.6449, 0.6348], ["O", 0.7208, 0.0353, 0.8567], ["O", 0.5199, 0.2421, 0.9379], ["O", 0.8593, 0.8294, 0.5837], ["O", 0.1184, 0.6186, 0.6877], ["O", 0.1447, 0.9198, 0.8092], ["Y", 0.872, 0.1173, 0.8841], ["O", 0.9611, 0.1513, 0.6688], ["O", 0.9936, 0.6488, 0.5655], ["Y", 0.0721, 0.5122, 0.7415], ["O", 0.2483, 0.1875, 0.5305], ["O", 0.2546, 0.5978, 0.8687], ["O", 0.8009, 0.1738, 0.5839], ["O", 0.5193, 0.7209, 0.9509], ["O", 0.448, 0.0518, 0.8684], ["O", 0.1058, 0.3715, 0.6983], ["Y", 0.7416, 0.0935, 0.7874], ["Y", 0.0379, 0.2969, 0.6397], ["O", 0.9093, 0.3238, 0.7645], ["O", 0.2782, 0.4976, 0.7231], ["Y", 0.3148, 0.2673, 0.5888], ["Y", 0.9216, 0.8339, 0.7493], ["O", 0.9264, 0.6134, 0.7646], ["Zr", 0.7675, 0.5961, 0.7449], ["O", 0.2287, 0.0884, 0.9552], ["O", 0.3052, 0.832, 0.88], ["O", 0.7329, 0.6501, 0.8067], ["O", 0.5815, 0.8256, 0.6631], ["Zr", 0.0904, 0.1161, 0.556], ["Y", 0.51, 0.3725, 0.7842], ["Y", 0.598, 0.1688, 0.8831], ["O", 0.1767, 0.9765, 0.5468], ["O", 0.942, 0.4458, 0.5177], ["Y", 0.4321, 0.4853, 0.5664], ["Y", 0.4365, 0.3863, 0.9053], ["O", 0.3034, 0.6938, 0.6504], ["Y", 0.1409, 0.2443, 0.9168], ["Y", 0.6506, 0.6522, 0.9126], ["O", 0.7803, 0.9274, 0.7674], ["O", 0.8033, 0.159, 0.7268], ["O", 0.6505, 0.4789, 0.764], ["O", 0.0635, 0.4171, 0.9205], ["O", 0.2097, 0.097, 0.8706], ["O", 0.5072, 0.8763, 0.5241], ["O", 0.0376, 0.7136, 0.953], ["O", 0.8776, 0.3452, 0.6244], ["Y", 0.3201, 0.9872, 0.91], ["O", 0.4634, 0.3087, 0.7182], ["O", 0.3854, 0.3858, 0.9735], ["O", 0.6423, 0.0453, 0.6033], ["Zr", 0.9777, 0.3245, 0.8194], ["O", 0.0777, 0.4863, 0.6208], ["O", 0.5663, 0.7586, 0.8639], ["O", 0.8155, 0.9543, 0.6623], ["Zr", 0.0779, 0.0536, 0.8348], ["Zr", 0.8586, 0.3312, 0.561], ["O", 0.4133, 0.5011, 0.6358], ["O", 0.597, 0.5101, 0.6664], ["Zr", 0.5596, 0.7221, 0.5394], ["O", 0.195, 0.1499, 0.7078], ["Y", 0.7585, 0.127, 0.6593], ["Zr", 0.2615, 0.0871, 0.6571], ["O", 0.3932, 0.3755, 0.5042], ["O", 0.9724, 0.2149, 0.9445], ["O", 0.9859, 0.9781, 0.8824], ["Y", 0.9911, 0.9752, 0.6592], ["Y", 0.8127, 0.637, 0.5605], ["O", 0.2412, 0.7983, 0.7346], ["O", 0.4982, 0.322, 0.5957], ["Y", 0.5454, 0.6497, 0.8094], ["O", 0.0463, 0.69, 0.8698], ["Y", 0.8778, 0.3798, 0.9177], ["Y", 0.7544, 0.7963, 0.64], ["O", 0.1815, 0.6114, 0.7861], ["O", 0.7545, 0.5184, 0.9409], ["O", 0.9955, 0.0046, 0.5902], ["Zr", 0.1726, 0.7784, 0.6802], ["Y", 0.7322, 0.8367, 0.8299], ["Y", 0.7441, 0.3298, 0.7335], ["O", 0.8218, 0.4811, 0.7062], ["O", 0.1302, 0.7766, 0.613], ["O", 0.5242, 0.5672, 0.5153], ["O", 0.587, 0.8079, 0.7852], ["O", 0.7657, 0.4678, 0.5736], ["Y", 0.0925, 0.4873, 0.5536], ["Y", 0.3538, 0.0084, 0.5477], ["Y", 0.4964, 0.1227, 0.7367], ["Y", 0.4591, 0.9138, 0.8161], ["O", 0.6436, 0.7054, 0.5907], ["O", 0.1799, 0.9489, 0.6695], ["Y", 0.8275, 0.0066, 0.5587], ["Zr", 0.3312, 0.6453, 0.7522], ["O", 0.8277, 0.6314, 0.6311], ["Y", 0.6171, 0.1871, 0.5633], ["Y", 0.7574, 0.4652, 0.6422], ["O", 0.0268, 0.2845, 0.5662], ["Y", 0.3904, 0.6815, 0.9027], ["O", 0.511, 0.5463, 0.8872], ["O", 0.4253, 0.667, 0.5775], ["O", 0.3164, 0.3111, 0.656], ["O", 0.2861, 0.5829, 0.9495], ["O", 0.1649, 0.1698, 0.6131], ["Y", 0.2061, 0.9932, 0.7495], ["Zr", 0.292, 0.7577, 0.5901], ["Y", 0.3375, 0.1819, 0.8335], ["O", 0.0167, 0.9838, 0.7324], ["Y", 0.9014, 0.6298, 0.8331], ["O", 0.3739, 0.8896, 0.5993], ["Y", 0.1965, 0.7506, 0.8314], ["O", 0.9708, 0.0786, 0.5148], ["Zr", 0.5035, 0.3705, 0.6604], ["O", 0.1208, 0.5765, 0.4924], ["O", 0.1067, 0.4001, 0.7967], ["Y", 0.4959, 0.6582, 0.6572], ["O", 0.8899, 0.876, 0.4986], ["O", 0.4926, 0.1043, 0.5249], ["O", 0.379, 0.103, 0.6069], ["O", 0.7325, 0.287, 0.5209], ["O", 0.3589, 0.0492, 0.783], ["O", 0.7104, 0.7197, 0.5121], ["O", 0.3354, 0.3126, 0.7882], ["O", 0.373, 0.7474, 0.803], ["O", 0.763, 0.7415, 0.715], ["Y", 0.0393, 0.8329, 0.5575], ["Y", 0.9857, 0.1622, 0.7367], ["Y", 0.2578, 0.463, 0.8234], ["O", 0.0254, 0.2221, 0.8667], ["O", 0.0026, 0.7972, 0.6819], ["O", 0.4112, 0.5301, 0.7944], ["O", 0.1264, 0.1418, 0.7862], ["O", 0.6263, 0.2356, 0.7737], ["O", 0.7608, 0.2504, 0.8945], ["Y", 0.2384, 0.4978, 0.6546], ["O", 0.2622, 0.442, 0.5765], ["O", 0.8721, 0.3771, 0.9869], ["O", 0.4981, 0.2878, 0.8503], ["Y", 0.5098, 0.9811, 0.6402], ["O", 0.6094, 0.0486, 0.6924], ["O", 0.4691, 0.6683, 0.7227], ["Y", 0.6408, 0.8845, 0.7284], ["O", 0.3687, 0.9046, 0.9731], ["O", 0.6632, 0.3001, 0.6675], ["Y", 0.1257, 0.5807, 0.9187], ["O", 0.8846, 0.871, 0.9752], ["O", 0.3899, 0.0377, 0.69], ["O", 0.8008, 0.7344, 0.8861], ["O", 0.5766, 0.0117, 0.7774], ["Y", 0.9514, 0.8138, 0.9055], ["O", 0.2188, 0.7494, 0.5338], ["O", 0.7009, 0.07, 0.508], ["O", 0.9127, 0.1298, 0.814], ["O", 0.2808, 0.3312, 0.8776], ["O", 0.9069, 0.8038, 0.8155], ["Y", 0.267, 0.3121, 0.7247], ["O", 0.9047, 0.4435, 0.8506]]}, "definitions": "The barrier for holes is the channel's valence edge less the insulator's, and that for electrons is the insulator's conduction edge less the channel's. By our own rule, the glass's valence edge passes over one filled level for every 20 anions, which in oxides usually puts it 0.2 to 0.7 eV under the highest, and with nitrogen can put it further. Its conduction edge passes over up to as many empty levels that are spread over fewer than ten atoms.", "run_times": ["r²SCAN and HSE06 on the channel's crystal in our DFT code (8 atoms): 64 s on 16 vCPUs (AMD EPYC).", "melt, quench and vibrations of the glass with PET-MAD, 6 runs (104 atoms): 812 to 2,100 s each on 4 vCPUs (AMD EPYC, Intel Xeon).", "r²SCAN relaxation of the glass in our DFT code, 6 runs (104 atoms): 89 to 534 s each on 16 vCPUs (AMD EPYC).", "levels of the glass in our DFT code, once with HSE06 and twice with dielectric-dependent PBE0, 6 runs (104 atoms): 220 to 393 s each on 16 vCPUs (AMD EPYC).", "melt and quench of the insulator on the channel with PET-MAD, 10 runs (243 atoms): 557 to 1,540 s each on 16 vCPUs (AMD EPYC, Intel Xeon).", "r²SCAN relaxation of the stack in our DFT code, 10 runs (243 atoms): 307 to 1,612 s each on 16 vCPUs (AMD EPYC, Intel Xeon)."]}